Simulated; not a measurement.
{"formula": "SrCaSn6", "space_group": "P4/mmm", "property": "Mössbauer parameters", "of": {"nucleus": "119Sn"}, "method": {"name": "r²SCAN", "program": "dft", "known_error": "In our tests its isomer shifts missed 27 measured ones by 0.12 mm/s on average, and its splittings were typically a quarter off, and too large for tin(II)."}, "notes": ["The parameters are for atoms at rest. Velocities are for the γ ray of 23.87 keV. The splitting has the sign of eQVzz, for the excited level's tabulated quadrupole moment Q of −132 mb (Stone, IAEA, INDC(NDS)-0833, 2021). A site's number counts its element's sites in the structure's order.", "The isomer shift is against CaSnO₃ or SnO₂, from the density at the nucleus by a straight line that is fitted to the measured shifts of 27 sites. How well it ranks similar crystals hasn't been tested.", "Spin–orbit coupling is left out, which can move the gradients at and beside Sn. In our tests it moved some heavy elements' by next to nothing, and Bi's in Bi₂Se₃ by over half.", "The remaining notes are on the crystal's structure and ground state.", "r²SCAN puts grey tin, the reference for Sn, about 0.1 eV per atom too far below white tin, the metal (against the real difference in Mehl et al., arXiv:2010.07168). So a metal's formation energy can be about 0.1 eV too high for each Sn atom, as our fit to measured intermetallics also finds, with a wide scatter. That changes its energy above the hull only where elemental Sn is a competing phase."], "structure": {"cell": {"a": 4.802, "c": 9.557}, "sites": [["Sr", "1a", 0, 0, 0], ["Ca", "1b", 0, 0, 0.5], ["Sn", "1c", 0.5, 0.5, 0], ["Sn", "1d", 0.5, 0.5, 0.5], ["Sn", "4i", 0, 0.5, 0.2561]], "relaxed_in": "r²SCAN", "starting_structure": "a calculated one from the Alexandria database"}, "values": {"sites": {"Sn1": {"isomer_shift_mm_per_s": 2.62, "quadrupole_splitting_mm_per_s": -1.27, "Vzz_1e21_V_per_m2": 15.3, "asymmetry": 0, "Vzz_axis": "along c"}, "Sn2": {"isomer_shift_mm_per_s": 2.58, "quadrupole_splitting_mm_per_s": -0.86, "Vzz_1e21_V_per_m2": 10.4, "asymmetry": 0, "Vzz_axis": "along c"}, "Sn3": {"isomer_shift_mm_per_s": 2.6, "quadrupole_splitting_mm_per_s": -1.11, "Vzz_1e21_V_per_m2": 13.4, "asymmetry": 0.02, "Vzz_axis": "at right angles to c"}}, "mean_isomer_shift_mm_per_s": 2.6}, "ground_state": {"method": "r²SCAN", "program": "dft", "energy_above_hull_meV_per_atom": 69, "magnetic_order": "none"}, "notes_on_the_results": {"notes": ["By Löwdin's projections, Sn1's valence shell holds 1.51 s and 2.45 p electrons, of which the p orbital along the axis of Vzz holds 0.69 electrons, and the two across it 0.88 each on average; Sn2's valence shell holds 1.58 s and 2.53 p electrons, of which the p orbital along the axis of Vzz holds 0.74 electrons, and the two across it 0.90 each on average; Sn3's valence shell holds 1.55 s and 2.49 p electrons, of which the p orbital along the axis of Vzz holds 0.71 electrons, and the two across it 0.89 each on average. These counts move charge from anions to cations, so they compare only between sites with like neighbours, and to about 0.03 electron. In our tests an imbalance of under 0.2 electron followed the gradient poorly. In a few test crystals an s electron was worth about +3.6 mm/s of shift, and a p electron −0.4."]}, "run_times": {"this_property": ["r²SCAN single point with electric field gradients (8 atoms, 1,728 k-points): 12 s on 16 vCPUs (AMD EPYC).", "r²SCAN single point with electric field gradients (8 atoms, 968 k-points): 25 s on 4 vCPUs (AMD EPYC).", "r²SCAN single point (8 atoms, 400 k-points): 23 s on 4 vCPUs (AMD EPYC).", "Together these used 6.4 vCPU-minutes."]}}